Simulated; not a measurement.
{"formula": "CaFeIrSi2", "space_group": "I-4m2", "property": "vacancy", "of": {"defect": "Ir vacancy", "charge": 0}, "method": {"name": "r²SCAN supercell, relaxed in a fixed cell", "program": "dft", "known_error": "In 25 pure metals the vacancy's energy was 0.3 eV from the measured one on average and up to 1.1 eV off; no alloy or metallic compound was checked, and of magnetic compounds only two oxides, whose O vacancies were 0.3 and 0.9 eV too high."}, "notes": ["It is in an antiferromagnetic supercell of 60 atoms that repeats every 9.9 Å.", "In the compound the chemical potential of Ir is at most its element's, and wherever it is lower, the vacancy costs less by as much.", "The values leave out spin–orbit coupling.", "The remaining notes are on the crystal's structure and ground state.", "r²SCAN puts the magnetic metals Cr, Fe and Co too low in energy beside many of their compounds, so one that has been made can seem unstable, most of all where that element is among its competing phases.", "r²SCAN can give a metal moments that are too large, or that the real one lacks, and can choose the wrong order."], "caution": "The crystal's structure or ground state is in some doubt; see the notes after the results.", "structure": {"cell": {"a": 4.008, "c": 10.112}, "sites": [["Ca", "2a", 0, 0, 0], ["Fe", "2c", 0, 0.5, 0.25], ["Ir", "2d", 0, 0.5, 0.75], ["Si", "4e", 0, 0, 0.375]], "relaxed_in": "r²SCAN", "starting_structure": "a calculated one, made by putting other elements into a structure from the Materials Project or the Crystallography Open Database and relaxing it with the learned potential PET-OMat"}, "values": {"formation_energy_with_its_atom_put_in_its_element_eV": 3.02, "the_same_with_no_atom_moved_eV": 3.11, "element_as": "fcc Ir (space group Fm-3m)", "change_of_net_moment_muB": 0.6}, "ground_state": {"method": "r²SCAN", "program": "dft", "energy_above_hull_meV_per_atom": 23, "magnetic_order": "antiferromagnetic"}, "notes_on_the_results": {"notes": ["Relaxing moves the nearest atoms: 4 Si by 0.08 Å inwards; 2 Fe by 0.04 Å outwards.", "A learned potential (PET-OMat) gave DFT its first guess, and found no other low minimum by pushing the atoms around this vacancy.", "The remaining notes are on the crystal's structure and ground state.", "In its magnetic order, a distortion strains the crystal by up to 0.6% and shifts atoms by up to 0.02 Å, which is averaged out in the structure that is given."]}, "run_times": {"this_property": ["The learned potential PET-OMat, relaxations of a supercell with a vacancy (59 atoms, 1 defect position): 38 s on 16 vCPUs (AMD EPYC).", "r²SCAN relaxation in a fixed cell, 2 runs (18 k-points, spin-polarised): 75 s (59 atoms, 6 steps) and 85 s (60 atoms, 5 steps) on 16 vCPUs (AMD EPYC).", "r²SCAN single point, 3 runs (spin-polarised): from 57 s (10 atoms, 864 k-points) to 4.5 min (59 atoms, 144 k-points) on 16 vCPUs (AMD EPYC), summing to 6.8 min.", "r²SCAN single point (10 atoms, 108 k-points, spin-polarised): 34 s on 4 vCPUs (Intel Xeon).", "Together these used 2.7 vCPU-hours.", "Its runs, timed or not, include those on the perfect crystal, but not any shared ones behind its element's energy."]}}